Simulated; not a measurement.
{"formula": "Ca2MnF6", "space_group": "P4_2/mnm", "property": "effective masses", "method": {"name": "r²SCAN+U without spin–orbit coupling or phonons, as the bare bands' conductivity masses, averaged over each edge's carriers at 300 K", "program": "The DFT code and BoltzTraP2 26.3.1"}, "notes": ["A carrier's mass is the harmonic mean over directions.", "The distance to the next band is the least at one k-point, among the states within 0.1 eV of the edge.", "A density-of-states mass is that of one band with both spins which would hold as many carriers.", "The moments are held in their order, which a real crystal may have lost at 300 K. Another order, even of nearly the same energy, can halve or double a heavy mass.", "Values are capped at 50 mₑ. A heavier mass is only rough, and the interpolation's noise can make it far too light.", "These masses can depend strongly on the U, and with the same U two codes differed by a quarter in one of our tests. Real carriers in such a crystal may hop as small polarons, which are left out.", "The remaining notes are on the crystal's structure and ground state.", "In our tests on five chlorides and bromides, the gap in r²SCAN with a U was up to 1.5 eV too narrow. We have tested no fluoride, whose gap may be several eV too narrow.", "r²SCAN+U can choose the wrong magnetic order, or give one to a crystal that really has none."], "caution": "Some of these results are doubtful; see the notes after them.", "structure": {"cell": {"a": 5.075, "c": 10.419}, "sites": [["Ca", "4e", 0, 0, 0.3339], ["Mn", "2a", 0, 0, 0], ["F", "4f", 0.2961, 0.2961, 0], ["F", "8j", 0.3113, 0.3113, 0.3405]], "relaxed_in": "r²SCAN+U (U = 1.7 eV on Mn)", "starting_structure": "a calculated one from the Alexandria database"}, "values": {"electron_mass_mₑ": 0.59, "electron_masses_by_direction_mₑ": {"in the ab plane": 0.59, "along c": 0.58}, "electron_density_of_states_mass_mₑ": 0.37, "effective_density_of_conduction_states_at_300_K_per_cm3": 5.6e+18, "conduction_bottom_at": "Γ", "distance_to_the_next_conduction_band_of_its_spin_eV": 1.23, "distance_to_the_conduction_bottom_of_the_other_spin_eV": 0.34, "hole_mass_mₑ": 7.1, "hole_masses_by_direction_mₑ": {"in the ab plane": 4.8, "along c": "over 50"}, "hole_density_of_states_mass_mₑ": 12, "effective_density_of_valence_states_at_300_K_per_cm3": 1.1e+21, "valence_top_at": "R", "distance_to_the_next_valence_band_of_its_spin_eV": 0.0, "distance_to_the_valence_top_of_the_other_spin_eV": 2.87}, "ground_state": {"method": "r²SCAN+U", "program": "dft", "energy_above_hull_meV_per_atom": 60, "magnetic_order": "ferromagnetic", "kind_of_order_is_decided_in_this_method": false}, "notes_on_the_results": {"notes": ["Holes, whose edge lies at R: 4.78 mₑ in the ab plane and 230 along c, with a harmonic mean of 7.09. Their density-of-states mass, that of one band with both spins which would hold as many carriers as all their valleys do, is 12.1 mₑ. Two bands of one spin meet at the edge. The other spin's edge lies about 2.87 eV lower.", "The remaining notes are on the crystal's structure and ground state.", "The magnetic order is undecided, since the lowest states are too close to rank with confidence.", "The gap depends on the order: in r²SCAN+U and on the same k-points, another state, with opposed spins and no net moment, has a gap that is 0.24 eV wider."], "on_the_method": {"known_error": "We have no test on magnets or on bands as narrow as its holes', whose masses depend strongly on the functional and the U, and whose real carriers often hop as small polarons."}}, "run_times": {"this_property": ["r²SCAN+U single point with band energies, 5 runs (18 atoms, 144 k-points, spin-polarised): from 17 s (bands at 30 k-points) to 64 s (bands at 320 k-points) on 16 vCPUs (AMD EPYC), summing to 3.4 min.", "r²SCAN+U single point with band energies (18 atoms, 144 k-points, bands at 1 k-point, spin-polarised): 22 s on 4 vCPUs (AMD EPYC).", "BoltzTraP2, band interpolation and Boltzmann transport (18 atoms, 6 bands, 309 irreducible k-points): 3 s on 4 vCPUs (Intel Xeon).", "Together these used 56 vCPU-minutes."]}}